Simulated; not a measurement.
{"material": "amorphous SiO₂/largely crystalline HfO₂ with an oxide layer of 75% Ca and 25% Ra", "family": "dipole layers between amorphous silica and largely crystalline hafnia", "design": {"dopant": "Ca", "codopant": "Ra", "share": 25}, "added_cations_1e14_per_cm2": {"Ca": 5.44, "Ra": 1.81}, "method": "Learned potentials made this structure. NEP89 quenched the two films, and PET-MAD relaxed them, and then, with every mass set to 25 u, melted the middle of the stack at 5000 K, held it at 3200 K for 4.5 ps, cooled it to 1400 K in 9 ps and then to 100 K, and relaxed it. r²SCAN at 500 eV (PAW, Γ point, dipole correction) then relaxed it for up to 12 steps, towards 0.12 eV/Å. Atoms tagged 0 stayed where the potentials put them, and those tagged 2 moved as one body. The undoped stacks' and crystalline oxides' values were calculated beforehand in the DFT code, with the same PAW files. A threshold shift is the vacuum step of a blank, which is the same stack with a layer of HfO₂, less this stack's.", "check_against_measurements": "This method missed its check: for six elements, differences between mean shifts were 0.32 V off, where 0.25 was allowed and predicting no change gives 0.44. That supports a large change's direction, and not its size. The other quantities are unchecked. No measured shift was compared for Ca. No measured shift was compared for Ra.", "limits": "There is no silicon channel, gate metal or fixed charge, and the layer was put at the interface by hand. The potentials have no explicit long-range electrostatics. PET-MAD's energies favour large dipoles more than r²SCAN's do, so it probably exaggerates differences between layers. The slab's free faces can set its gap. The melt's height is fixed by an assumed volume for each oxide, which the added thickness mostly repeats.", "note": "This is one small glass. Its step scatters from glass to glass by 0.6 to 1.2 V, depending on the layer, so only the mean of many is a prediction. A state's shares are as the DFT code divides it among the atoms, and another division would give other shares.", "zero_of_the_shifts": "The blank only adds HfO₂ to HfO₂, which should shift nothing, yet its vacuum step lies 0.26 ± 0.05 V from that of the stack with no layer, for an unknown cause. So the zero of these shifts is unsure by about that much, and those from the blank were mostly more negative than the measured ones.", "threshold_shift_of_all_cells_V": {"mean": -1.107, "standard_error": 0.083, "cells": 127, "mean_from_the_stack_with_no_layer": -0.846}, "r2SCAN": {"vacuum_step_hafnia_less_silica_eV": -1.564, "slab_gap_eV": 2.727, "highest_filled_state_shares": {"O": 0.94, "Si": 0.04, "Hf": 0.0, "Ca": 0.0, "Ra": 0.01}, "lowest_empty_state_shares": {"O": 0.41, "Si": 0.0, "Hf": 0.51, "Ca": 0.08, "Ra": 0.0}, "threshold_shift_V": 0.168, "largest_force_left_eV_per_angstrom": 0.117, "dopants": {"Ca": {"effective_coordination_number": 4.8, "oxygen_bond_angstrom": 2.33, "share_of_its_oxygens_on_Si": 0.59, "share_of_its_oxygens_on_Hf": 0.63}, "Ra": {"effective_coordination_number": 5.56, "oxygen_bond_angstrom": 2.765, "share_of_its_oxygens_on_Si": 0.75, "share_of_its_oxygens_on_Hf": 0.42}}, "Si_O_Si_bridges": 40, "oxygens_on_one_Si": 16, "O_O_bonds": 0}, "structure_from_the_learned_potentials": {"cell_angstrom": [10.5, 10.5, 29.0], "elements": "O O Si O Si O O O O O Si Si O O O O O O O Si O O Si O O O O O Si O O O O Si O Si O Si O O Si O O O Si O O O Si O Si Si Si Si Si O O O O O O O O O Si Si Si Si O Si O Si O O O Hf O O O O O O O Hf Hf O O O O O Hf Hf O O O O O O Hf Hf O O Hf O Hf O O Hf Hf O Hf Hf O O Hf O Hf O O Hf O O O O O O Hf O Hf O O Hf O O O Hf O Hf Hf O O Hf Hf O O O O Ca O O Ca O Ca O Ra Ra Ca Ca O Ca", "tags": "1110110010000111110001001100101010111010100110110100000000110000011111112122121211122221112122111121111112211221122212222121222211221112112221121111111111111111", "positions_angstrom": [[2.883, 3.841, 12.4], [10.407, 4.401, 9.723], [2.305, 0.551, 9.615], [2.556, 7.418, 8.83], [3.53, 4.002, 13.974], [7.315, 6.167, 14.116], [2.048, 0.667, 8.003], [3.734, 3.728, 6.07], [1.59, 9.566, 9.964], [0.396, 8.59, 7.786], [4.088, 7.032, 8.48], [5.14, 9.681, 6.951], [4.251, 5.845, 7.392], [2.847, 5.215, 14.751], [3.331, 9.991, 14.31], [8.109, 8.511, 13.127], [0.15, 7.473, 10.117], [1.282, 5.911, 11.99], [7.866, 5.01, 7.681], [4.957, 4.532, 6.754], [5.914, 10.472, 8.152], [8.257, 10.472, 9.384], [1.022, 4.642, 8.643], [4.654, 8.32, 7.69], [6.272, 1.48, 10.474], [6.145, 9.342, 10.373], [7.579, 8.41, 7.981], [7.849, 2.363, 8.42], [6.828, 4.587, 14.166], [9.134, 9.117, 5.909], [5.168, 4.408, 13.935], [1.551, 3.405, 7.732], [7.112, 4.176, 10.053], [1.189, 8.236, 9.134], [5.505, 9.027, 14.72], [0.07, 7.011, 11.645], [4.358, 8.297, 12.319], [7.139, 3.821, 8.5], [3.998, 5.839, 11.727], [9.204, 5.132, 5.538], [2.594, 5.1, 11.343], [6.347, 9.361, 5.875], [3.873, 10.435, 6.278], [2.416, 4.901, 9.757], [4.607, 9.491, 13.431], [7.524, 7.031, 5.794], [6.497, 6.78, 11.796], [1.493, 1.53, 10.538], [2.306, 0.413, 6.42], [3.883, 0.377, 10.063], [7.704, 5.474, 6.132], [7.001, 9.549, 8.976], [0.225, 5.644, 5.925], [2.143, 3.384, 6.19], [7.676, 8.526, 6.356], [5.615, 3.677, 7.971], [6.231, 4.824, 5.726], [2.024, 1.841, 5.686], [4.967, 7.002, 9.805], [8.853, 1.715, 11.013], [0.423, 7.21, 5.469], [0.58, 5.734, 7.519], [1.295, 9.807, 5.754], [1.266, 4.502, 5.361], [0.193, 8.676, 6.194], [4.975, 7.104, 11.408], [7.76, 6.988, 12.774], [7.846, 1.525, 9.818], [9.117, 6.351, 12.04], [9.338, 0.593, 16.49], [5.148, 0.204, 12.451], [5.302, 0.198, 10.816], [9.067, 6.929, 21.805], [2.468, 7.938, 16.04], [7.318, 9.682, 23.578], [5.57, 8.393, 23.198], [3.745, 0.551, 19.94], [2.072, 4.409, 21.615], [0.136, 0.358, 13.504], [3.822, 1.999, 23.637], [5.3, 4.989, 18.24], [6.974, 8.508, 19.017], [3.579, 5.982, 19.98], [9.074, 3.15, 23.203], [0.319, 0.565, 22.104], [5.576, 4.401, 21.618], [0.323, 1.999, 23.632], [8.101, 3.91, 18.551], [9.799, 8.06, 18.643], [2.142, 2.858, 18.771], [9.068, 8.394, 23.197], [2.508, 7.815, 19.841], [3.815, 9.683, 23.573], [7.319, 7.241, 23.625], [0.338, 5.924, 20.085], [0.342, 8.18, 12.706], [5.564, 10.094, 17.324], [0.085, 4.617, 17.975], [7.319, 5.81, 22.098], [9.194, 4.215, 16.408], [7.398, 0.39, 20.082], [1.875, 9.222, 18.6], [5.612, 7.001, 19.069], [0.256, 0.402, 19.836], [5.632, 10.372, 19.304], [3.817, 7.243, 23.624], [3.82, 4.438, 23.57], [1.714, 4.738, 19.231], [9.682, 9.284, 14.122], [0.315, 9.684, 23.569], [3.818, 5.812, 22.098], [9.038, 5.776, 18.959], [7.187, 5.872, 19.958], [7.324, 1.997, 23.639], [3.82, 0.565, 22.11], [0.321, 4.44, 23.566], [4.02, 9.244, 16.237], [5.573, 9.652, 21.62], [2.07, 6.932, 21.8], [5.574, 3.147, 23.205], [2.072, 1.679, 21.816], [8.501, 6.148, 17.143], [5.569, 6.925, 21.808], [9.533, 2.161, 16.226], [2.067, 9.655, 21.615], [9.072, 4.404, 21.615], [2.072, 3.151, 23.201], [5.573, 1.676, 21.823], [2.142, 0.85, 18.818], [10.161, 4.76, 14.861], [9.07, 1.68, 21.819], [7.321, 0.562, 22.112], [0.311, 10.322, 16.531], [8.417, 10.304, 15.365], [1.973, 6.605, 18.186], [2.068, 8.395, 23.194], [4.321, 8.486, 19.594], [6.326, 3.776, 19.367], [0.319, 5.814, 22.093], [7.324, 4.438, 23.573], [9.064, 9.655, 21.618], [9.042, 9.776, 19.502], [0.769, 8.286, 17.172], [0.32, 7.244, 23.62], [7.404, 3.747, 12.953], [3.017, 0.438, 16.983], [7.241, 4.032, 15.621], [1.064, 6.437, 14.429], [5.736, 2.009, 18.748], [3.419, 2.593, 14.704], [10.434, 0.147, 11.257], [10.186, 7.92, 15.503], [1.788, 1.046, 14.981], [5.122, 7.513, 17.13], [5.718, 1.914, 16.065], [9.909, 3.61, 12.12], [7.282, 8.409, 16.564], [5.727, 3.632, 11.48], [8.54, 0.192, 17.82], [3.712, 5.904, 16.663]]}, "structure_after_r2SCAN": {"cell_angstrom": [10.5, 10.5, 29.0], "elements": "O O Si O Si O O O O O Si Si O O O O O O O Si O O Si O O O O O Si O O O O Si O Si O Si O O Si O O O Si O O O Si O Si Si Si Si Si O O O O O O O O O Si Si Si Si O Si O Si O O O Hf O O O O O O O Hf Hf O O O O O Hf Hf O O O O O O Hf Hf O O Hf O Hf O O Hf Hf O Hf Hf O O Hf O Hf O O Hf O O O O O O Hf O Hf O O Hf O O O Hf O Hf Hf O O Hf Hf O O O O Ca O O Ca O Ca O Ra Ra Ca Ca O Ca", "tags": "1110110010000111110001001100101010111010100110110100000000110000011111112122121211122221112122111121111112211221122212222121222211221112112221121111111111111111", "positions_angstrom": [[2.804, 3.782, 12.308], [10.428, 4.42, 9.743], [2.297, 0.546, 9.615], [2.556, 7.418, 8.83], [3.442, 3.939, 13.874], [7.255, 6.068, 14.057], [2.048, 0.667, 8.003], [3.734, 3.728, 6.07], [1.593, 9.557, 9.962], [0.396, 8.59, 7.786], [4.088, 7.032, 8.48], [5.14, 9.681, 6.951], [4.251, 5.845, 7.392], [2.765, 5.179, 14.615], [3.194, 9.909, 14.205], [7.988, 8.437, 13.028], [0.12, 7.47, 10.08], [1.236, 5.881, 11.937], [7.866, 5.01, 7.681], [4.957, 4.532, 6.754], [5.914, 10.472, 8.152], [8.25, 10.471, 9.383], [1.022, 4.642, 8.643], [4.654, 8.32, 7.69], [6.262, 1.451, 10.474], [6.135, 9.32, 10.36], [7.579, 8.41, 7.981], [7.849, 2.363, 8.42], [6.735, 4.495, 14.094], [9.134, 9.117, 5.909], [5.082, 4.296, 13.817], [1.551, 3.405, 7.732], [7.095, 4.159, 10.048], [1.189, 8.236, 9.134], [5.369, 8.979, 14.68], [0.007, 6.953, 11.586], [4.298, 8.241, 12.26], [7.139, 3.821, 8.5], [3.935, 5.793, 11.683], [9.204, 5.132, 5.538], [2.537, 5.063, 11.287], [6.347, 9.361, 5.875], [3.873, 10.435, 6.278], [2.419, 4.914, 9.691], [4.509, 9.431, 13.369], [7.524, 7.031, 5.794], [6.436, 6.672, 11.759], [1.48, 1.513, 10.543], [2.306, 0.413, 6.42], [3.873, 0.36, 10.048], [7.704, 5.474, 6.132], [7.001, 9.549, 8.976], [0.225, 5.644, 5.925], [2.143, 3.384, 6.19], [7.676, 8.526, 6.356], [5.615, 3.677, 7.971], [6.231, 4.824, 5.726], [2.024, 1.841, 5.686], [4.974, 6.967, 9.786], [8.845, 1.709, 10.997], [0.423, 7.21, 5.469], [0.58, 5.734, 7.519], [1.295, 9.807, 5.754], [1.266, 4.502, 5.361], [0.193, 8.676, 6.194], [4.93, 7.035, 11.383], [7.706, 6.89, 12.718], [7.836, 1.53, 9.818], [9.07, 6.272, 11.994], [9.135, 0.527, 16.381], [5.096, 0.15, 12.432], [5.287, 0.171, 10.798], [8.781, 6.859, 21.693], [2.232, 7.855, 15.944], [7.032, 9.612, 23.466], [5.284, 8.323, 23.087], [3.466, 0.499, 19.819], [1.786, 4.339, 21.503], [0.008, 0.322, 13.429], [3.536, 1.929, 23.525], [5.038, 4.953, 18.153], [6.719, 8.449, 18.915], [3.28, 5.9, 19.875], [8.788, 3.08, 23.091], [0.033, 0.495, 21.992], [5.29, 4.331, 21.506], [0.037, 1.929, 23.52], [7.831, 3.85, 18.468], [9.555, 8.001, 18.569], [1.88, 2.786, 18.666], [8.782, 8.324, 23.085], [2.232, 7.736, 19.725], [3.529, 9.613, 23.461], [7.033, 7.172, 23.513], [0.086, 5.884, 19.987], [0.237, 8.131, 12.656], [5.325, 9.998, 17.222], [-0.191, 4.499, 17.959], [7.033, 5.74, 21.986], [9.026, 4.142, 16.341], [7.127, 0.339, 19.971], [1.606, 9.146, 18.497], [5.366, 6.959, 18.965], [-0.018, 0.331, 19.736], [5.359, 10.361, 19.165], [3.531, 7.174, 23.512], [3.534, 4.369, 23.458], [1.452, 4.656, 19.156], [9.53, 9.252, 14.027], [0.029, 9.615, 23.457], [3.532, 5.742, 21.986], [8.778, 5.703, 18.881], [6.916, 5.811, 19.866], [7.038, 1.927, 23.528], [3.534, 0.495, 21.999], [0.035, 4.37, 23.454], [3.788, 9.149, 16.149], [5.287, 9.582, 21.508], [1.784, 6.862, 21.689], [5.288, 3.078, 23.093], [1.786, 1.61, 21.704], [8.314, 6.093, 17.061], [5.283, 6.856, 21.696], [9.35, 2.098, 16.166], [1.781, 9.585, 21.503], [8.786, 4.334, 21.503], [1.786, 3.081, 23.089], [5.287, 1.606, 21.711], [1.869, 0.77, 18.688], [10.1, 4.717, 14.885], [8.784, 1.61, 21.707], [7.035, 0.492, 22.0], [0.092, 10.237, 16.431], [8.218, 10.284, 15.224], [1.684, 6.519, 18.069], [1.782, 8.326, 23.082], [4.036, 8.412, 19.475], [6.052, 3.7, 19.237], [0.033, 5.744, 21.981], [7.038, 4.368, 23.461], [8.778, 9.585, 21.506], [8.759, 9.713, 19.386], [0.507, 8.183, 17.079], [0.034, 7.174, 23.508], [7.346, 3.649, 12.908], [2.772, 0.332, 16.879], [7.093, 3.951, 15.562], [0.956, 6.408, 14.352], [5.489, 1.942, 18.586], [3.286, 2.545, 14.621], [10.371, 0.123, 11.169], [9.981, 7.855, 15.388], [1.664, 0.995, 14.88], [4.865, 7.442, 17.029], [5.684, 1.689, 15.789], [9.968, 3.528, 12.192], [7.041, 8.354, 16.446], [5.688, 3.583, 11.436], [8.302, 0.098, 17.686], [3.479, 5.808, 16.597]]}, "run_times": ["melt and quench of 2 cells with the learned potential PET-MAD, 64 runs (160 atoms): 3,443 to 6,582 s each on 4 vCPUs (AMD EPYC, Intel Xeon).", "r²SCAN relaxation, 127 runs (160 atoms): 231 to 2,718 s each on 16 vCPUs (AMD EPYC, Intel Xeon).", "HSE06 single point, 4 runs (160 atoms): 812 to 946 s each on 16 vCPUs (Intel Xeon)."]}